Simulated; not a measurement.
{"formula": "PdTi4S8", "space_group": "R-3m", "property": "plasma frequency and Fermi velocity", "method": {"name": "r²SCAN", "program": "The DFT code and BoltzTraP2 26.3.1", "known_error": "In our tests on 28 metals, its plasma frequencies missed the measured ones by 13% in the median and were mostly too high, most of all in the magnets Fe and FeSn, at 1.7 and 2.6 times the measured."}, "notes": ["BoltzTraP2 interpolated the bands from 264 irreducible k-points. The sums over the Fermi surface are at 300 K, without spin–orbit coupling. The plasma frequency is Drude's, unscreened. All electrons are taken to have one mean free path λ, which isn't calculated. Correlations that make electrons heavier are left out."], "structure": {"cell": {"a": 6.872, "c": 18.423}, "sites": [["Pd", "3a", 0, 0, 0], ["Ti", "3b", 0, 0, 0.5], ["Ti", "9d", 0.5, 0, 0.5], ["S", "6c", 0, 0, 0.243], ["S", "18h", 0.1655, 0.8345, 0.0899]], "relaxed_in": "r²SCAN", "starting_structure": "a calculated one from the Alexandria database"}, "values": {"plasma_frequency_eV": 1.76, "rms_fermi_velocity_1e5_m_per_s": 2.41, "resistivity_times_mean_free_path_1e-16_ohm_m2": 41.8, "lowest_plasma_frequency_eV": 1.42, "highest_plasma_frequency_eV": 1.9, "resistivity_times_mean_free_path_along_best_axis_1e-16_ohm_m2": 35.0, "resistivity_times_mean_free_path_along_worst_axis_1e-16_ohm_m2": 68.5}, "ground_state": {"method": "r²SCAN", "program": "dft", "energy_above_hull_meV_per_atom": 79, "magnetic_order": "none"}, "notes_on_the_results": {"notes": ["The plasma frequency is 1.90 eV in the ab plane and 1.42 along c, with a root mean square of 1.76. On their own k-mesh, these sums have 0.39 states per eV and atom at the Fermi level.", "The resistivity times λ is 35.0 × 10⁻¹⁶ Ω m² in the ab plane and 68.5 along c, with a harmonic mean of 41.8.", "The remaining notes are on the crystal's structure and ground state.", "The crystal lies 79 meV per atom above another structure of this formula, one built by analogy with a form of NiTi₄S₈, in space group C2/m."]}, "run_times": {"this_property": ["r²SCAN single point with band energies, 5 runs (13 atoms, 6×6×6 k-mesh): from 10 s (bands at 44 k-points) to 29 s (bands at 320 k-points) on 16 vCPUs (Intel Xeon), summing to 92 s.", "BoltzTraP2, band interpolation and Boltzmann transport, 3 runs (13 atoms, 7 bands): from 3 s (44 irreducible k-points) to 4 s (264 irreducible k-points) on 4 vCPUs (AMD EPYC), summing to 11 s.", "Together these used 25 vCPU-minutes."]}}